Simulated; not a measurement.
{"formula": "MgNb2Se4", "space_group": "C2/m", "property": "relaxed structure and formation energy", "method": {"name": "r²SCAN", "program": "dft", "known_error": "On compounds other than oxides and halides in our tests, it missed measured formation enthalpies by 0.06 eV per atom and volumes by 1.6% on average. Its competing phases and elements may have used any of our builds. Put on one zero, their energies agreed within 0.13 meV per atom in nine of ten, but about one magnetic run in fifty ended in another state."}, "notes": ["A learned potential took the relaxation's first steps, and DFT finished it. No distortion of lower symmetry was looked for, except any that an order of spins or orbitals brings, so the crystal may be unstable against one.", "In our tests the cohesive energies of 22 transition metals missed by 0.4 eV per atom on average, and a compound carries its elements' errors in proportion.", "The states at the Fermi level are averaged over about 0.1 eV.", "A label such as Se1 counts that element's sites, in the structure's order.", "The formation energy is relative to hcp Mg, bcc Nb and trigonal Se.", "Our list of phases has no other structure of this formula, so none was compared."], "values": {"formation_energy_eV_per_atom": -1.132, "energy_above_hull_meV_per_atom": 34, "cohesive_energy_eV_per_atom": 4.66, "band_gap_eV": 0.0, "states_at_fermi_level_per_eV_per_atom": 0.22, "unenhanced_sommerfeld_coefficient_mJ_per_K2_per_mol_of_atoms": 0.53, "density_g_per_cm3": 5.98, "volume_Å3_per_atom": 20.86, "magnetic_order": "antiferromagnetic", "kind_of_order_is_decided_in_this_method": true, "net_moment_μB_per_formula_unit": 0.0, "dimensions_of_bonding": 3, "is_polar": false, "nearest_neighbours_Å": {"Nb–Se": 2.59, "Mg–Se": 2.67}, "neighbours": {"Mg": "6 Se (2 at 2.67 and 4 at 2.74 Å) [MgSe₆ octahedron, angles 81 to 99°]", "Nb": "6 Se at 2.59 to 2.85 Å and 2 Nb at 2.96 Å [NbSe₆ octahedron, angles 77 to 110°]", "Se1": "3 Nb (2 at 2.59 and 1 at 2.60 Å) and 1 Mg at 2.67 Å", "Se2": "3 Nb (2 at 2.71 and 1 at 2.85 Å) and 2 Mg at 2.74 Å"}, "shortest_distances_of_other_pairs_Å": {"Mg–Nb": 3.35, "Mg–Mg": 3.54}, "lowest_mixture_of_other_formulas": [{"formula": "MgNb3Se6", "space_group": "P6_322", "share_of_atoms": 0.476, "formation_energy_eV_per_atom": -1.14, "structure_is_by_analogy": true}, {"formula": "Nb3Se4", "space_group": "P6_3/m", "share_of_atoms": 0.333, "formation_energy_eV_per_atom": -1.028, "structure_is_from": "the Materials Project"}, {"formula": "MgSe", "space_group": "P6_3mc", "share_of_atoms": 0.191, "formation_energy_eV_per_atom": -1.473, "structure_is_from": "the Materials Project"}], "energy_above_that_mixture_meV_per_atom": 34}, "structure": {"cell": {"a": 14.298, "b": 3.545, "c": 6.334, "beta": 114.52}, "sites": [["Mg", "2a", 0, 0, 0], ["Nb", "4i", 0.2546, 0, 0.3172], ["Se", "4i", 0.1082, 0, 0.4588], ["Se", "4i", 0.357, 0, 0.0161]], "relaxed_in": "r²SCAN", "before_relaxation": {"source": "a calculated one from the Alexandria database", "space_group": "C2/m", "cell": {"a": 14.389, "b": 3.534, "c": 6.38, "beta": 114.26}, "sites": [["Mg", "2a", 0, 0, 0], ["Nb", "4i", 0.2544, 0, 0.3162], ["Se", "4i", 0.1076, 0, 0.4581], ["Se", "4i", 0.3564, 0, 0.0179]]}}, "notes_on_the_results": {"notes": ["The hull is built from a list of measured and predicted phases of these elements, in the same method. Most of those were relaxed by a learned potential and then loosely by DFT, which in a few left the potential's cell as it was. Unlike the crystal, the competing phases and elements weren't searched for opposed orders of spins that no one atom holds, which could lower some of them.", "The MgSe in the mixture lies 11 meV per atom below a measured form, which is in space group Fm-3m (COD 9008673).", "Each spin is spread over several atoms or lies between them. The spin density's absolute value adds up to 0.39 μB per formula unit, and the moments within atomic spheres, without their signs, to 0.23. The state that counts as parallel spins has a net moment of 0.25 μB per formula unit, though part of that state's own spin density is opposed, so that its absolute value adds up to 0.33. DFT often gives a metal weak moments that the real one lacks, so this one's may not be real.", "It has no gap, as the valence and conduction bands overlap, by at least 0.39 eV."]}, "run_times": {"relaxation_and_ground_state": ["The learned potential PET-MAD, first guess at the structure, which DFT may not use (7 atoms): 10 s on 4 vCPUs (AMD EPYC).", "r²SCAN single point, 20 runs: from 8 s (7 atoms, 240 k-points, light settings) to 3.0 min (14 atoms, 384 k-points, spin-polarised) on 4 vCPUs, summing to 15 min.", "r²SCAN single point, 9 runs: from 9 s (14 atoms, 120 k-points, spin-polarised, light settings) to 54 s (14 atoms, 800 k-points, spin-polarised) on 16 vCPUs, summing to 3.4 min.", "r²SCAN relaxation, 3 runs: from 10 s (7 atoms, 288 k-points, 5 steps) to 77 s (14 atoms, 384 k-points, spin-polarised, 5 steps) on 16 vCPUs, summing to 1.8 min.", "r²SCAN single point with band energies (14 atoms, 384 k-points, bands at 236 k-points, spin-polarised): 1.9 min on 16 vCPUs (Intel Xeon).", "r²SCAN single point with band energies, 2 runs (14 atoms, 384 k-points, bands at 45 k-points, spin-polarised): 2.2 to 4.6 min each on 4 vCPUs (Intel Xeon).", "Together these used 3.4 vCPU-hours."]}}